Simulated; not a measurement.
{"formula": "AgZn2AlTe4", "space_group": "I-42m", "property": "electric field gradients and quadrupole couplings", "method": {"name": "r²SCAN+rVV10", "program": "dft", "known_error": "In our tests on 74 crystals, 83 quadrupole couplings of various elements lay typically 10% from the measured ones, and within 25% four times in five, though small ones can be far off."}, "notes": ["The gradients are for atoms at rest. Vzz is the tensor's principal value of largest size. A coupling is the size of eQVzz/h, for the isotope's tabulated quadrupole moment Q (Stone, IAEA, INDC(NDS)-0833, 2021).", "Spin–orbit coupling is left out, which can move the gradients at and beside Te. In our tests it moved some heavy elements' by next to nothing, and Bi's in Bi₂Se₃ by over half.", "The remaining notes are on the crystal's structure and ground state.", "r²SCAN+rVV10 puts Cu's and Ag's filled d levels too high, so such a compound's gap is typically 0.6 to 1.1 eV too narrow, and can close.", "With spin–orbit coupling a gap in r²SCAN+rVV10 is usually too narrow, so it needn't be nearer the real one than the gap without."], "values": {"sites": {"Ag": {"Vzz_1e21_V_per_m2": 1.3, "asymmetry": 0.0}, "Zn": {"Vzz_1e21_V_per_m2": 0.66, "asymmetry": 0.0, "isotope": "67Zn", "quadrupole_coupling_size_MHz": 1.94, "highest_NQR_line_MHz": 0.583}, "Al": {"Vzz_1e21_V_per_m2": -0.39, "asymmetry": 0.0, "Vzz_axis": "along c", "isotope": "27Al", "quadrupole_coupling_size_MHz": 1.37, "highest_NQR_line_MHz": 0.412}, "Te": {"Vzz_1e21_V_per_m2": -15.6, "asymmetry": 0.6}}}, "structure": {"cell": {"a": 6.202, "c": 12.132}, "sites": [["Ag", "2a", 0, 0, 0], ["Zn", "4d", 0, 0.5, 0.25], ["Al", "2b", 0, 0, 0.5], ["Te", "8i", 0.2405, 0.2405, 0.3718]], "relaxed_in": "r²SCAN+rVV10", "starting_structure": "a calculated one, made by putting other elements into a structure from the Materials Project or the Crystallography Open Database and relaxing it with the learned potential PET-OMat"}, "ground_state": {"method": "r²SCAN+rVV10", "program": "dft", "energy_above_hull_meV_per_atom": 5, "magnetic_order": "none"}, "notes_on_the_results": {"notes": ["By Löwdin's projections, Al's p orbital along the axis of Vzz holds 0.63 electrons, and the two across it 0.60 each on average. These counts move charge from anions to cations, so they compare only between sites with like neighbours, and to about 0.03 electron. So small an imbalance says little about the gradient."]}, "run_times": {"this_property": ["r²SCAN+rVV10 single point with electric field gradients (8 atoms, 200 k-points): 13 s on 4 vCPUs (AMD EPYC).", "r²SCAN+rVV10 single point (8 atoms, 200 k-points): 28 s on 4 vCPUs (Intel Xeon).", "Together these used 2.7 vCPU-minutes."]}}